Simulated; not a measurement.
{"formula": "CaLaCu3", "space_group": "Cmcm", "property": "orbital make-up of the electronic states", "method": {"name": "r²SCAN, with Löwdin's projections of the states", "program": "our DFT code", "known_error": "In our tests on 61 crystals, our DFT code and VASP agreed within 0.05 eV on a centre and 1 point on a share nine times in ten, but another choice of orbitals often changes a share by 10 to 60% of itself, and typically moves a centre by 0.1 eV, or by 0.3 for an early metal's d and 0.7 for a metal's p."}, "notes": ["Our DFT code projects the states on free atoms' orbitals, made orthogonal by Löwdin's method, and our own script averages over energy, so counts and shares are approximate.", "A shell's centre is the mean energy of the middle 80% of its filled states, over all its element's atoms, and its marks are the means around their 10% and 90% points. Its count includes its share of the bonds, so a formally empty shell has one too.", "Energies are from the Fermi level, and states are counted down to −12 eV, or −17 for La 5d. A shell may have gaps between its marks, so its centre is a mean and needn't be a level. Weight in a distant band can pull a mark far out, and the centre too.", "Densities of states are of both spins, and are converged to about 5%, except beside narrow peaks and in dips. Those at the Fermi level are averaged over about 0.1 eV, so beside a steep edge they take in its tail.", "The rest of the states lies in shells that aren't named, such as most elements' outer s, or in no orbital, as between the atoms. Most metals' empty p shells aren't projected on, so their neighbours' counts and shares take in part of that weight.", "The empty d shell of Ca is projected on for the shares, and not for the counts.", "The d shells of Ca and La are wide enough to take in part of the neighbours' states, so their weight in the filled states and at the Fermi level can be too high.", "The f shell of La is empty in the free atom, so its count is mixed in from other states, and its weight in the filled states and at the Fermi level depends much on the projection."], "structure": {"cell": {"a": 3.977, "b": 25.858, "c": 4.259}, "sites": [["Ca", "4c", 0, 0.2036, 0.25], ["La", "4c", 0, 0.9289, 0.25], ["Cu", "4c", 0, 0.3327, 0.25], ["Cu", "4c", 0, 0.524, 0.25], ["Cu", "4c", 0, 0.6191, 0.25]], "relaxed_in": "r²SCAN", "starting_structure": "a calculated one from the Alexandria database"}, "values": {"filled_shells": {"La 5d": {"electrons_per_atom": 2.4, "centre_eV": -2.28, "lower_mark_eV": -4.7, "upper_mark_eV": -0.2}, "La 4f": {"electrons_per_atom": 0.2, "centre_eV": -1.95, "lower_mark_eV": -3.8, "upper_mark_eV": -0.2}, "Cu 3d": {"electrons_per_atom": 9.8, "centre_eV": -3.16, "lower_mark_eV": -3.8, "upper_mark_eV": -2.4}}, "states_at_the_fermi_level_per_eV_per_atom": 0.59, "mean_states_per_eV_per_atom_in_ranges_from_the_fermi_level": {"−1.5 to 0 eV": 0.44, "−0.3 to 0 eV": 0.54, "0 to 0.3 eV": 0.65, "0 to 1.5 eV": 0.91}, "shares_at_the_fermi_level_percent": {"La 5d": 37, "Ca 3d": 17, "Cu 3d": 6, "La 4f": 4, "the rest": 37}, "states_at_the_fermi_level_per_eV_per_atom_of_its_element": {"Ca 3d": 0.49, "La 5d": 1.08, "La 4f": 0.11, "Cu 3d": 0.063}}, "ground_state": {"method": "r²SCAN", "program": "our DFT code", "energy_above_hull_meV_per_atom": 12, "magnetic_order": "none"}, "notes_on_the_results": {"notes": ["Within 1.5 eV of the Fermi level the density of states, per eV and atom and averaged over about 0.1 eV, is highest (1.26) at +0.85 eV. Within 1.5 eV of the Fermi level it is lowest (0.34) at −1.10 eV."]}, "run_times": {"this_property": ["Our DFT code, r²SCAN single point with density of states, 2 runs (10 atoms, 648 k-points, 4,624-point k-mesh for the density of states): 75 to 82 s each on 16 vCPUs (AMD EPYC).", "Of these, the runs added for the analysis of the shells (methods run: r²SCAN) used 22 vCPU-minutes.", "Of these, the runs added for the analysis of the Fermi level (methods run: r²SCAN) used 20 vCPU-minutes.", "A calculation may also rest on runs that weren't added for it."]}}